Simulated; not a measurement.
{"material": "amorphous Hf₄₈Y₂₅La₁₈Al₉ oxide", "family": "amorphous high-κ oxides", "design": {"base": "Hf", "second": "La", "second_percent": 18, "third": "Y", "third_percent": 25, "fourth": "Al", "fourth_percent": 9, "nitrogen": 0}, "nominal_atomic_percent": {"Al": 3.28, "Hf": 17.52, "La": 6.57, "O": 63.5, "Y": 9.12}, "method": "One cell of this glass, which learned potentials quenched from the melt and DFT then relaxed. One cell's values scatter about the glass's. Springs kept the hot anions from pairing. So fast a quench leaves more disorder than a real glass has, and the composition may really crystallise or unmix. VASP then calculated the cells in r²SCAN+rVV10 at one k-point, without spin. A learned potential proposes how the ions follow a strain or a field, and directions in which it slides are pinned. That can leave one cell's modulus a fifth too high. The moduli are Voigt's averages, an upper bound. Neighbours are counted within 1.32 times the cation's usual distance to its three nearest anions, and their means are over the cations. The mean bond length averages each kind of bond's median. The formation energy is from the elements' crystals and molecules, with no correction. The electrons' responses are plain r²SCAN's. The spectrum is of independent electrons on a finer mesh, with the empty bands raised by HSE06's shift. Tauc's line is fitted where α is 30,000 to 200,000 per cm, and no gap is given where it ends well below the cells' lowest transitions. The index is at 633 nm, from ε∞ in a finite field, with that spectrum's dispersion.", "check_against_measurements": {"summary": "Against measurements on dense films and bulk glasses of oxides and oxynitrides, this method's mean error, and its root-mean-square error in a change, were: density 1% low and 5% (45 cases); Young's modulus 18% low and 21% (29 cases); index 1% high and 3% (34 cases); dielectric constant κ 3% low and 37% (76 cases); Tauc gap 13% low and 23% (31 cases, and 1 with no value). Over amorphous materials of all sorts, they were 1% high and 2% for 50 bond lengths, and 1% high and 13% for 53 coordination numbers. No formation energy or thermal conductivity was compared.", "properties": {"density": {"bar": "met", "least_change_taken_as_resolved": "12%"}, "Young's modulus": {"bar": "missed, with an error in a change of 21% (23% among films), against a bar of 11% and 64% for predicting no change", "least_change_taken_as_resolved": "26%"}, "refractive index": {"bar": "missed, with an error in a change of 4.1% among films, against a bar of 3.5% and 19% for predicting no change", "least_change_taken_as_resolved": "7%"}, "dielectric constant κ": {"bar": "missed, with an error in a change of 37% (45% among films), against a bar of 15% and 90% for predicting no change", "least_change_taken_as_resolved": "57%"}, "Tauc gap": {"bar": "missed, with an error in a change of 23%, against a bar of 9% and 39% for predicting no change", "least_change_taken_as_resolved": "26%"}, "mean bond length": {"bar": "missed, with an error in a change of 2.7% among films, against a bar of 2% and 22% for predicting no change", "least_change_taken_as_resolved": "4%"}, "mean coordination number": {"bar": "missed, with an error in a change of 13% (15% among films), against a bar of 10% and 69% for predicting no change", "least_change_taken_as_resolved": "17%"}}}, "atoms_in_the_cell": {"Al": 3, "Hf": 18, "La": 7, "O": 66, "Y": 10}, "density_g_per_cm3": 7.284, "youngs_modulus_gpa": 124.602, "mean_coordination": 6.184, "mean_bond_length_angstrom": 2.207, "formation_energy_ev_per_atom": -3.742, "static_dielectric_constant": 18.636, "refractive_index": 2.024, "tauc_gap_ev": 5.623, "bulk_modulus_gpa": 101.292, "shear_modulus_gpa": 48.11, "electronic_dielectric_constant": 3.985, "hse06_gap_between_levels_at_gamma_ev": 5.277, "failures": [], "structure_from_the_learned_potential": {"cubic_cell_side_angstrom": 11.282, "positions_angstrom": {"Al": [[9.327, 10.331, 7.506], [1.274, 11.221, 4.642], [4.948, 9.579, 11.26]], "Hf": [[5.308, 4.182, 2.947], [7.845, 8.178, 9.633], [6.643, 11.112, 9.055], [6.784, 2.015, 5.939], [9.506, 10.839, 4.152], [11.023, 4.338, 2.446], [0.212, 7.984, 5.258], [3.551, 9.126, 4.346], [0.936, 0.713, 7.739], [2.486, 3.456, 5.483], [4.658, 0.573, 2.974], [3.002, 0.264, 10.277], [10.289, 6.789, 7.832], [2.709, 3.601, 0.921], [10.224, 7.865, 1.908], [4.128, 2.977, 8.71], [8.087, 2.477, 2.861], [1.143, 6.377, 11.142]], "La": [[11.172, 9.737, 10.467], [7.201, 4.684, 8.333], [8.07, 10.627, 1.148], [2.961, 8.365, 8.111], [0.846, 4.042, 8.647], [10.117, 2.845, 5.842], [8.218, 5.221, 0.566]], "O": [[9.78, 7.115, 5.832], [0.045, 1.943, 9.145], [6.998, 9.263, 8.161], [5.089, 9.833, 3.224], [2.615, 10.749, 3.546], [4.101, 9.884, 9.721], [5.544, 0.6, 4.776], [1.557, 10.501, 8.995], [5.138, 1.217, 9.393], [0.058, 9.854, 4.762], [4.114, 2.474, 2.128], [6.589, 7.731, 4.976], [9.564, 3.246, 1.521], [11.258, 6.172, 9.563], [6.794, 3.551, 1.543], [7.818, 9.949, 3.491], [0.726, 7.735, 7.226], [6.776, 6.615, 10.444], [9.388, 4.142, 3.877], [6.64, 9.69, 10.679], [3.206, 1.8, 4.827], [7.35, 1.016, 10.749], [10.451, 5.808, 1.121], [6.526, 3.09, 4.179], [2.918, 4.108, 7.42], [4.476, 11.178, 0.699], [6.481, 1.055, 2.194], [8.458, 1.397, 4.797], [1.573, 5.316, 1.637], [8.588, 0.113, 8.701], [10.026, 0.269, 0.006], [6.874, 5.23, 6.107], [4.37, 9.5, 6.1], [8.443, 7.216, 2.55], [0.601, 8.104, 0.685], [0.968, 2.857, 1.657], [1.555, 11.251, 0.295], [9.771, 8.91, 8.539], [2.654, 7.307, 10.219], [8.418, 6.641, 8.461], [2.276, 4.658, 10.496], [8.148, 2.749, 7.2], [4.567, 6.756, 7.929], [10.294, 9.834, 2.337], [1.11, 4.328, 4.239], [8.579, 3.908, 10.038], [4.94, 8.042, 0.772], [6.326, 0.302, 7.066], [2.852, 1.371, 8.34], [0.103, 7.024, 3.443], [8.78, 9.974, 5.9], [5.294, 4.106, 9.881], [4.192, 4.997, 1.357], [10.475, 4.836, 7.264], [0.043, 0.997, 3.994], [0.999, 2.501, 6.575], [9.111, 8.452, 0.026], [9.193, 0.868, 2.487], [3.326, 2.293, 10.776], [5.16, 2.714, 7.016], [10.506, 0.265, 6.922], [4.198, 7.373, 3.606], [2.208, 7.725, 5.055], [1.999, 11.017, 6.23], [3.884, 4.744, 4.502], [6.42, 5.744, 3.134]], "Y": [[2.386, 6.14, 3.456], [5.632, 2.051, 0.226], [8.204, 6.113, 4.607], [6.671, 9.833, 5.521], [4.587, 6.239, 10.641], [9.25, 1.834, 9.925], [6.183, 7.905, 2.698], [5.11, 6.355, 5.835], [4.065, 0.536, 6.485], [0.051, 0.848, 1.689]]}}, "structure_relaxed_by_dft": {"cubic_cell_side_angstrom": 11.229, "positions_angstrom": {"Al": [[9.124, 10.247, 7.513], [1.48, 0.222, 4.666], [4.97, 9.531, 11.128]], "Hf": [[5.245, 4.174, 2.906], [7.883, 8.18, 9.59], [6.714, 11.181, 9.0], [6.665, 2.074, 5.865], [9.555, 10.812, 4.201], [10.949, 4.199, 2.412], [0.243, 8.077, 5.278], [3.491, 9.101, 4.336], [0.853, 0.649, 7.694], [2.39, 3.44, 5.506], [4.646, 0.502, 2.862], [3.008, 0.248, 10.176], [10.226, 6.772, 7.768], [2.679, 3.542, 0.917], [10.219, 7.803, 1.942], [4.016, 3.012, 8.657], [8.028, 2.426, 2.814], [1.15, 6.302, 11.084]], "La": [[11.179, 9.63, 10.416], [7.234, 4.69, 8.314], [8.074, 10.544, 1.195], [2.91, 8.342, 8.02], [0.694, 3.963, 8.645], [10.005, 2.801, 5.793], [8.18, 5.234, 0.599]], "O": [[9.782, 7.108, 5.763], [0.038, 1.828, 9.178], [7.281, 9.409, 8.045], [5.108, 9.758, 3.275], [2.649, 10.746, 3.451], [4.119, 9.826, 9.597], [5.35, 0.692, 4.731], [1.584, 10.41, 8.944], [5.1, 1.223, 9.267], [0.221, 9.924, 4.704], [4.063, 2.424, 2.145], [6.557, 7.69, 4.955], [9.478, 3.175, 1.401], [11.158, 6.165, 9.535], [6.739, 3.548, 1.508], [7.816, 9.919, 3.454], [0.691, 7.794, 7.251], [6.814, 6.578, 10.358], [9.304, 4.073, 3.786], [6.655, 9.673, 10.534], [2.8, 1.647, 4.901], [7.322, 1.064, 10.723], [10.422, 5.741, 1.172], [6.479, 3.1, 4.105], [2.781, 4.158, 7.417], [4.508, 11.107, 0.657], [6.484, 1.035, 2.161], [8.332, 1.353, 4.768], [1.562, 5.218, 1.657], [8.654, 0.268, 8.712], [10.037, 0.166, 0.098], [6.776, 5.167, 6.057], [4.388, 9.428, 6.071], [8.421, 7.147, 2.557], [0.637, 8.019, 0.723], [0.954, 2.743, 1.634], [1.626, 11.138, 0.297], [9.762, 8.882, 8.567], [2.625, 7.261, 10.146], [8.318, 6.716, 8.274], [2.216, 4.573, 10.42], [8.024, 2.794, 7.108], [4.597, 6.706, 7.977], [10.281, 9.759, 2.395], [1.019, 4.277, 4.264], [8.699, 3.98, 9.969], [4.987, 8.01, 0.711], [6.341, 0.341, 6.982], [2.761, 1.398, 8.321], [0.193, 7.092, 3.467], [8.79, 9.832, 5.834], [5.292, 4.07, 9.792], [4.179, 4.93, 1.275], [10.333, 4.816, 7.219], [0.051, 1.086, 4.044], [0.905, 2.475, 6.628], [9.09, 8.365, 0.056], [9.22, 0.86, 2.504], [3.339, 2.263, 10.718], [4.941, 2.682, 6.888], [10.386, 0.228, 6.83], [4.11, 7.352, 3.553], [2.242, 7.673, 5.18], [2.024, 10.862, 6.27], [3.812, 4.667, 4.478], [6.355, 5.729, 3.131]], "Y": [[2.299, 6.116, 3.487], [5.597, 2.09, 0.188], [8.154, 6.093, 4.611], [6.66, 9.827, 5.398], [4.596, 6.224, 10.464], [9.287, 1.88, 10.151], [6.146, 7.85, 2.67], [5.061, 6.342, 5.83], [4.058, 0.501, 6.559], [0.165, 0.664, 1.764]]}}, "run_times": ["melt and quench on the learned potential PET-MAD-S 1.6, 6 runs (96 to 104 atoms): 8,599 to 12,094 s each on 4 vCPUs (AMD EPYC).", "r²SCAN+rVV10 relaxation in VASP, 6 runs (96 to 104 atoms): 368 to 1,768 s each on 16 vCPUs (AMD EPYC, Intel Xeon).", "r²SCAN response to a field in VASP, 4 runs (96 to 104 atoms): 1,488 to 1,827 s each on 16 vCPUs (Intel Xeon).", "r²SCAN+rVV10 force constants in VASP, 4 runs (96 to 104 atoms): 709 to 1,317 s each on 16 vCPUs (AMD EPYC, Intel Xeon).", "r²SCAN+rVV10 elastic constants in VASP, 6 runs (96 to 104 atoms): 1,136 to 2,473 s each on 16 vCPUs (AMD EPYC, Intel Xeon).", "HSE06 levels in VASP, 4 runs (96 to 104 atoms): 288 to 419 s each on 16 vCPUs (AMD EPYC, Intel Xeon).", "r²SCAN optical spectrum in VASP, 4 runs (96 to 104 atoms): 702 to 1,317 s each on 16 vCPUs (AMD EPYC, Intel Xeon)."]}